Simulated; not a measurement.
{"formula": "Y2GaSn", "space_group": "Amm2", "property": "Bader charges", "method": {"name": "r²SCAN, with Bader's analysis of the density", "program": "our DFT code", "known_error": "In our tests on over 100 crystals, our DFT code's and VASP's mean charges of an element differed by 0.01 e in the median, and by about 0.3 e at most, in perchlorates, where our DFT code's match a calculation with all the electrons."}, "notes": ["A Bader charge is not an oxidation state: in a salt it's usually smaller, and in an alloy it also counts how the atoms share the space.", "Our own script averages the atoms' charges, and gives any maximum of the density on a bond between two like atoms of a non-metal or metalloid to those atoms.", "Electrons between the atoms, as in an electride, count as an atom's unless the density has a maximum there.", "The values leave out spin–orbit coupling."], "structure": {"cell": {"a": 4.145, "b": 4.467, "c": 11.115}, "sites": [["Y", "2a", 0, 0, 0], ["Y", "2b", 0.5, 0, 0.2783], ["Ga", "2a", 0, 0, 0.7294], ["Sn", "2b", 0.5, 0, 0.5631]], "relaxed_in": "r²SCAN", "starting_structure": "a calculated one from the Open Quantum Materials Database"}, "values": {"mean_charges_e": {"Y": 1.55, "Ga": -1.43, "Sn": -1.67}, "mean_basin_volumes_Å3": {"Y": 18.2, "Ga": 30.4, "Sn": 36.1}}, "ground_state": {"method": "r²SCAN", "program": "our DFT code", "energy_above_hull_meV_per_atom": 12, "magnetic_order": "none"}, "run_times": {"this_property": ["Our DFT code, r²SCAN single point with Bader charges (4 atoms, 2,048 k-points): 40 s on 4 vCPUs (AMD EPYC)."]}}